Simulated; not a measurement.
{"formula": "BaNiFeF7", "space_group": "Cc", "property": "band gap", "method": {"name": "HSE06, without phonons or spin–orbit coupling", "program": "dft", "known_error": "In our tests on 44 magnetic insulators of 3d metals, HSE06 missed the measured gap, mostly an edge of absorption, by 0.7 eV on average, and was usually too wide."}, "notes": ["Whether the gap is direct is judged in the zone of the magnetic cell, which is twice as large as the crystal's primitive cell and folds its bands.", "Excitations within a partly filled d shell can absorb light far below this gap.", "The remaining notes are on the crystal's structure and ground state.", "r²SCAN+U can choose the wrong magnetic order, or give one to a crystal that really has none."], "values": {"band_gap_eV": 3.61, "gap_type": "direct", "least_direct_gap_eV": 3.61, "sizes_of_the_largest_moments_within_atomic_spheres_μB": {"Fe": 4.06, "Ni": 1.74, "F": 0.12}}, "structure": {"cell": {"a": 10.822, "b": 9.839, "c": 5.569, "beta": 117.77}, "sites": [["Ba", "4a", 0, 0.1808, 0], ["Ni", "4a", 0.1925, 0.3968, 0.6271], ["Fe", "4a", 0.3164, 0.1139, 0.8651], ["F", "4a", 0.0018, 0.3085, 0.507], ["F", "4a", 0.1271, 0.4415, 0.2412], ["F", "4a", 0.139, 0.0415, 0.7683], ["F", "4a", 0.2581, 0.2796, 0.9809], ["F", "4a", 0.2576, 0.2119, 0.5267], ["F", "4a", 0.3745, 0.0461, 0.2374], ["F", "4a", 0.3807, 0.4586, 0.7348]], "relaxed_in": "r²SCAN+U (U = 2.4 eV on Ni and 2.5 eV on Fe)", "starting_structure": "a calculated one from the Open Quantum Materials Database"}, "ground_state": {"method": "r²SCAN+U", "program": "dft", "energy_above_hull_meV_per_atom": 12, "band_gap_eV": 2.63, "magnetic_order": "antiferromagnetic"}, "run_times": {"this_property": ["HSE06 single point with band energies (40 atoms, 16 k-points, bands at 4 k-points, spin-polarised): 1.9 min on 32 vCPUs (AMD EPYC)."]}}